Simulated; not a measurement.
{"material": "amorphous Mg₀.₆Hf₀.₄O₁.₄ on Si₃Ge", "family": "amorphous insulators on silicon, germanium and other cubic channels", "design": {"channel": "Si3Ge", "host": "Mg", "guest": "Hf", "share": 0.4, "nitrogen": 0}, "what": "one periodic stack of amorphous Mg₀.₆Hf₀.₄O₁.₄ and Si₃Ge(001), with two interfaces", "formula": "Hf22Mg33Ge24O93Si64", "method": "A stack is periodic, with two abrupt interfaces on Si₃Ge(001), and has no native oxide, interlayer, hydrogen or fixed charge. The insulator has just enough extra anions to take the electrons of the faces' cut bonds. The channel is an unstrained, ordered cell of eight atoms, and not a random alloy. The insulator was melted and quenched between the faces by the learned potential PET-MAD, with every mass set to 25 u, under restraints that keep the channel whole, its back bonds free of anions, the anions apart and the film unpolarised. Then r²SCAN relaxed it for up to about eight steps at one k-point, with the channel's inner planes held, and lined up the two sides by the potentials at their atoms. The insulator's edges are medians over 6 cells of the glass alone, which PET-MAD quenched and r²SCAN relaxed. They are from PBE0 with 1/ε∞ of exact exchange, in one snapshot of PET-MAD's zero-point and 300 K vibrations. The channel's edges are HSE06's at r²SCAN's lattice, with the valence edge raised as spin–orbit coupling raises r²SCAN's. The code is our DFT code, but for the channel's lattice and spin–orbit shift and the glass's ε∞, which are VASP's.", "check_against_measurements": {"summary": "This method failed its check, against internal photoemission from one group on 12 channels and photoemission from seven groups on silicon. Between channels, a change in the insulator's conduction edge over the channel's valence edge was 0.68 eV off (root mean square), where 0.5 was allowed and predicting no change gives 0.70. A change of insulator was 0.69 eV off for electrons, against 0.64, and 0.87 for holes, against 0.92. Without silica, both were about twice as far off as predicting no change. Against internal photoemission, the conduction edges of insulators other than silica lay 0.5 eV too low on silicon, on average, and 0.5 eV too high on germanium. Barriers for holes were 0.7 eV too high on average, and Al₂O₃'s and HfO₂'s on silicon 0.9 to 2.3 eV too high. Nine of the alloy channels weren't compared, SiGe among them. The channel's gap, which the barrier for electrons subtracts, is unchecked, as are the density, the permittivity and the bonds.", "properties": {}}, "caveats": ["The potential feels no long-range field, and it sets where the ions near the interface end up, and so the interface's dipole. Melting eight pairs again in r²SCAN moved their mean barriers by up to 0.7 eV, and the standard errors leave that out.", "A stack has a gap if r²SCAN gives it over 0.3 eV at its one k-point. The others are averaged in, and the mean is unsound if they are the majority.", "By our own rule, a cell is partly crystallised if its cations' strongest Bragg peak is over half a perfect crystal's. Glassy ones have 0.15 to 0.4 of it, and some lie between.", "The hybrid's gaps of these glasses can miss those of real films by about 2 eV either way. Silica's is 9.9 eV against a measured 8.9 (Afanas'ev and Stesmans, 2000)."], "against_photoemission": "This very pair wasn't compared. In the check's MgO on Si, the insulator's conduction edge over the channel's valence edge is 0.80 eV below one group's measured value, and the barrier for holes is 0.31 eV above what follows from that group's gap of the insulator. This design may miss by another amount.", "this_stack": {"electron_barrier_ev": 2.413, "hole_barrier_ev": 2.887, "r2scan_gap_at_one_k_point_ev": 1.072}, "mean_of_all_stacks": {"electron_barrier_ev": 2.168, "hole_barrier_ev": 3.132, "percent_with_a_gap": 100.0}, "partly_crystallised": false, "strongest_bragg_peak_of_the_cations": 0.282, "mean_atom_of_the_channel_faces": {"bonds_to_insulator_anions": 2.0, "bonds_to_insulator_cations": 0.062, "bonds_along_the_face": 0.0, "share_with_under_four_bonds": 0.0}, "largest_force_left_ev_angstrom": 0.264, "quench_ps": 13.8, "structure_from_learned_potential": {"lattice_angstrom": [[10.99, 0.0, 0.0], [0.0, 10.99, 0.0], [0.0, 0.0, 31.126]], "sites_fractional": [["Si", 0.0403, 0.0201, 0.4465], ["Si", 0.2373, 0.2323, 0.4488], ["Si", 0.9966, 0.4775, 0.4417], ["Si", 0.2941, 0.7669, 0.4452], ["Si", 0.4898, 0.9831, 0.45], ["Si", 0.7833, 0.2811, 0.4462], ["Si", 0.5261, 0.5259, 0.4352], ["Si", 0.7193, 0.7345, 0.4452], ["Ge", 0.1273, 0.3616, 0.3977], ["Si", 0.3832, 0.1274, 0.4047], ["Ge", 0.136, 0.8696, 0.4025], ["Si", 0.3856, 0.6346, 0.3942], ["Ge", 0.6366, 0.374, 0.3983], ["Si", 0.8871, 0.1282, 0.404], ["Ge", 0.6192, 0.8751, 0.3995], ["Si", 0.8792, 0.6299, 0.4038], ["Si", 0.9983, 0.2455, 0.353], ["Ge", 0.2566, 0.0041, 0.3558], ["Si", 0.0014, 0.7505, 0.3565], ["Ge", 0.2519, 0.5008, 0.354], ["Si", 0.5015, 0.249, 0.3559], ["Ge", 0.7547, 0.0034, 0.3569], ["Si", 0.5039, 0.7563, 0.3505], ["Ge", 0.7584, 0.5069, 0.3538], ["Si", 0.1236, 0.1264, 0.309], ["Si", 0.3764, 0.3736, 0.309], ["Si", 0.1236, 0.6264, 0.309], ["Si", 0.3764, 0.8736, 0.309], ["Si", 0.6236, 0.1264, 0.309], ["Si", 0.8764, 0.3736, 0.309], ["Si", 0.6236, 0.6264, 0.309], ["Si", 0.8764, 0.8736, 0.309], ["Si", 0.9986, 0.0014, 0.2658], ["Si", 0.2514, 0.2486, 0.2658], ["Si", 0.9986, 0.5014, 0.2658], ["Si", 0.2514, 0.7486, 0.2658], ["Si", 0.4986, 0.0014, 0.2658], ["Si", 0.7514, 0.2486, 0.2658], ["Si", 0.4986, 0.5014, 0.2658], ["Si", 0.7514, 0.7486, 0.2658], ["Ge", 0.1236, 0.3736, 0.2217], ["Si", 0.3764, 0.1264, 0.2217], ["Ge", 0.1236, 0.8736, 0.2217], ["Si", 0.3764, 0.6264, 0.2217], ["Ge", 0.6236, 0.3736, 0.2217], ["Si", 0.8764, 0.1264, 0.2217], ["Ge", 0.6236, 0.8736, 0.2217], ["Si", 0.8764, 0.6264, 0.2217], ["Si", 0.9986, 0.2486, 0.1765], ["Ge", 0.2514, 0.0014, 0.1765], ["Si", 0.9986, 0.7486, 0.1765], ["Ge", 0.2514, 0.5014, 0.1765], ["Si", 0.4986, 0.2486, 0.1765], ["Ge", 0.7514, 0.0014, 0.1765], ["Si", 0.4986, 0.7486, 0.1765], ["Ge", 0.7514, 0.5014, 0.1765], ["Si", 0.1236, 0.1264, 0.1324], ["Si", 0.3764, 0.3736, 0.1324], ["Si", 0.1236, 0.6264, 0.1324], ["Si", 0.3764, 0.8736, 0.1324], ["Si", 0.6236, 0.1264, 0.1324], ["Si", 0.8764, 0.3736, 0.1324], ["Si", 0.6236, 0.6264, 0.1324], ["Si", 0.8764, 0.8736, 0.1324], ["Si", 0.9977, 0.008, 0.0903], ["Si", 0.244, 0.2504, 0.0883], ["Si", 0.9967, 0.5002, 0.086], ["Si", 0.2537, 0.747, 0.0887], ["Si", 0.497, 0.0015, 0.088], ["Si", 0.7512, 0.252, 0.0887], ["Si", 0.4944, 0.5024, 0.0903], ["Si", 0.7521, 0.747, 0.0898], ["Ge", 0.1114, 0.3637, 0.0398], ["Si", 0.3669, 0.1247, 0.0452], ["Ge", 0.1201, 0.8739, 0.0494], ["Si", 0.3744, 0.6208, 0.0433], ["Ge", 0.6117, 0.3704, 0.047], ["Si", 0.8887, 0.1428, 0.0446], ["Ge", 0.6237, 0.8685, 0.0462], ["Si", 0.8703, 0.6269, 0.0423], ["Si", 0.017, 0.228, 0.985], ["Ge", 0.2276, 0.0076, 0.9998], ["Si", 0.9801, 0.7777, 0.0048], ["Ge", 0.2571, 0.4769, 0.998], ["Si", 0.4676, 0.2661, 0.0028], ["Ge", 0.7723, 0.9963, 0.0084], ["Si", 0.5201, 0.725, 0.0021], ["Ge", 0.7235, 0.505, 0.9995], ["O", 0.051, 0.7772, 0.869], ["Mg", 0.6229, 0.3583, 0.604], ["Hf", 0.2007, 0.5143, 0.73], ["Mg", 0.3377, 0.2768, 0.5515], ["Hf", 0.31, 0.7312, 0.5539], ["O", 0.0052, 0.206, 0.5538], ["O", 0.1614, 0.6447, 0.5777], ["Hf", 0.0533, 0.3525, 0.6015], ["O", 0.908, 0.7087, 0.7139], ["Hf", 0.3862, 0.0278, 0.7109], ["O", 0.7576, 0.0661, 0.9578], ["O", 0.6042, 0.2888, 0.8913], ["Mg", 0.6229, 0.1646, 0.5351], ["Mg", 0.8723, 0.8775, 0.5202], ["O", 0.9592, 0.5621, 0.8965], ["O", 0.0593, 0.7246, 0.9662], ["O", 0.8016, 0.8155, 0.9087], ["O", 0.7806, 0.936, 0.7355], ["Hf", 0.573, 0.5441, 0.6936], ["O", 0.6036, 0.2567, 0.6567], ["Hf", 0.3914, 0.8625, 0.909], ["O", 0.19, 0.5, 0.947], ["Mg", 0.6553, 0.7119, 0.9162], ["O", 0.3666, 0.6992, 0.6235], ["Hf", 0.664, 0.2243, 0.8339], ["O", 0.2612, 0.9608, 0.9466], ["O", 0.4647, 0.6138, 0.8141], ["O", 0.7547, 0.409, 0.9555], ["O", 0.4515, 0.805, 0.9673], ["O", 0.5573, 0.8342, 0.8892], ["Mg", 0.3082, 0.5202, 0.618], ["Mg", 0.5147, 0.7382, 0.7666], ["Mg", 0.3226, 0.7504, 0.6814], ["O", 0.8203, 0.3255, 0.8542], ["O", 0.0105, 0.9758, 0.5855], ["O", 0.6839, 0.6645, 0.7644], ["O", 0.628, 0.6182, 0.4578], ["O", 0.9367, 0.467, 0.5631], ["Hf", 0.3041, 0.667, 0.8336], ["O", 0.0902, 0.5173, 0.48], ["Hf", 0.6079, 0.0755, 0.6459], ["O", 0.269, 0.4463, 0.6768], ["O", 0.5146, 0.3078, 0.5544], ["O", 0.3813, 0.3749, 0.9844], ["Mg", 0.0067, 0.6244, 0.6693], ["O", 0.6213, 0.3693, 0.7947], ["O", 0.7777, 0.0086, 0.6418], ["Hf", 0.1244, 0.0522, 0.5427], ["Mg", 0.3967, 0.3197, 0.6749], ["O", 0.4631, 0.9629, 0.6542], ["Mg", 0.8831, 0.9661, 0.9252], ["O", 0.0764, 0.1879, 0.7336], ["O", 0.0188, 0.0378, 0.8916], ["Mg", 0.0455, 0.5839, 0.5345], ["Mg", 0.864, 0.8671, 0.6722], ["Hf", 0.6701, 0.2782, 0.7252], ["O", 0.769, 0.2507, 0.5832], ["O", 0.5683, 0.1066, 0.7154], ["O", 0.4733, 0.9174, 0.7643], ["O", 0.6674, 0.5238, 0.5731], ["O", 0.7325, 0.2515, 0.4937], ["Mg", 0.1886, 0.0848, 0.9057], ["O", 0.4074, 0.0426, 0.8876], ["O", 0.9345, 0.7206, 0.5435], ["Mg", 0.3973, 0.9858, 0.5892], ["O", 0.2631, 0.2504, 0.9096], ["O", 0.2107, 0.8857, 0.5588], ["Hf", 0.1662, 0.21, 0.7907], ["O", 0.4685, 0.8257, 0.5636], ["O", 0.7401, 0.8138, 0.4876], ["Hf", 0.8764, 0.7064, 0.8631], ["O", 0.4959, 0.4806, 0.6385], ["Mg", 0.0645, 0.9437, 0.8346], ["Mg", 0.5383, 0.4675, 0.5292], ["Mg", 0.6858, 0.9387, 0.8645], ["O", 0.5606, 0.0624, 0.5846], ["Hf", 0.943, 0.192, 0.8637], ["Hf", 0.8684, 0.0989, 0.5935], ["Mg", 0.6352, 0.0101, 0.7639], ["O", 0.6951, 0.7629, 0.5753], ["O", 0.4496, 0.4725, 0.4751], ["O", 0.0815, 0.3139, 0.8409], ["Hf", 0.8197, 0.6403, 0.5859], ["O", 0.1599, 0.6745, 0.6962], ["O", 0.1457, 0.1192, 0.468], ["Mg", 0.1597, 0.385, 0.8952], ["O", 0.7411, 0.1611, 0.7748], ["Hf", 0.5445, 0.6647, 0.5995], ["Mg", 0.4354, 0.3494, 0.7829], ["Mg", 0.6242, 0.9063, 0.5402], ["Mg", 0.8567, 0.5462, 0.7439], ["O", 0.2551, 0.372, 0.774], ["Hf", 0.3958, 0.0232, 0.8179], ["O", 0.2956, 0.7081, 0.9012], ["O", 0.5514, 0.0271, 0.4943], ["O", 0.6225, 0.6349, 0.9767], ["O", 0.9274, 0.735, 0.6285], ["O", 0.8944, 0.8915, 0.9881], ["Mg", 0.057, 0.7987, 0.587], ["O", 0.0083, 0.964, 0.4939], ["O", 0.0268, 0.4623, 0.7413], ["O", 0.4994, 0.3776, 0.723], ["O", 0.2714, 0.6858, 0.4894], ["O", 0.3073, 0.161, 0.6776], ["O", 0.8936, 0.3812, 0.4635], ["Mg", 0.8608, 0.3236, 0.5323], ["O", 0.1854, 0.5377, 0.8607], ["O", 0.9093, 0.6209, 0.8027], ["Hf", 0.4342, 0.2171, 0.8983], ["O", 0.9828, 0.118, 0.8053], ["O", 0.9776, 0.2669, 0.9363], ["Mg", 0.6378, 0.5501, 0.8155], ["O", 0.7816, 0.0986, 0.8725], ["O", 0.2532, 0.9072, 0.7045], ["O", 0.4449, 0.6576, 0.7163], ["O", 0.4198, 0.5756, 0.557], ["O", 0.2249, 0.3817, 0.5866], ["O", 0.5234, 0.1977, 0.9612], ["O", 0.1168, 0.1185, 0.9794], ["O", 0.2695, 0.3104, 0.4914], ["O", 0.2012, 0.6296, 0.7829], ["Mg", 0.8124, 0.4549, 0.8975], ["O", 0.0281, 0.2101, 0.6407], ["Mg", 0.2739, 0.4942, 0.4843], ["Hf", 0.1197, 0.6493, 0.9122], ["O", 0.9997, 0.4562, 0.6506], ["O", 0.6592, 0.6544, 0.6511], ["Mg", 0.6984, 0.2292, 0.9407], ["O", 0.4407, 0.2308, 0.8333], ["O", 0.2799, 0.1133, 0.5649], ["O", 0.7874, 0.8397, 0.8262], ["O", 0.7189, 0.594, 0.8723], ["O", 0.5848, 0.045, 0.825], ["Mg", 0.0978, 0.8354, 0.7246], ["Hf", 0.9119, 0.0825, 0.7437], ["O", 0.005, 0.8809, 0.7776], ["O", 0.3832, 0.8786, 0.4614], ["O", 0.7317, 0.4512, 0.7132], ["O", 0.9989, 0.9761, 0.6959], ["Hf", 0.8431, 0.7884, 0.7685], ["O", 0.3256, 0.1194, 0.7668], ["O", 0.7817, 0.0123, 0.5474], ["Mg", 0.9862, 0.3237, 0.6949], ["Mg", 0.0639, 0.5093, 0.8122], ["Mg", 0.1302, 0.1014, 0.6779], ["O", 0.8431, 0.2203, 0.7071], ["O", 0.2086, 0.0713, 0.8354], ["O", 0.3364, 0.8523, 0.8384]]}, "structure_after_r2scan": {"lattice_angstrom": [[10.99, 0.0, 0.0], [0.0, 10.99, 0.0], [0.0, 0.0, 31.126]], "sites_fractional": [["Si", 0.0406, 0.0198, 0.444], ["Si", 0.2372, 0.2322, 0.4456], ["Si", 0.9968, 0.4749, 0.439], ["Si", 0.2943, 0.7649, 0.4426], ["Si", 0.4898, 0.9804, 0.4473], ["Si", 0.7825, 0.2787, 0.4432], ["Si", 0.5268, 0.5256, 0.4335], ["Si", 0.723, 0.7325, 0.4433], ["Ge", 0.1278, 0.3608, 0.3954], ["Si", 0.3853, 0.1276, 0.4037], ["Ge", 0.1353, 0.868, 0.4014], ["Si", 0.387, 0.6336, 0.3926], ["Ge", 0.6353, 0.3728, 0.397], ["Si", 0.887, 0.1265, 0.4026], ["Ge", 0.6219, 0.8736, 0.3984], ["Si", 0.8817, 0.6296, 0.4028], ["Si", 0.9976, 0.2443, 0.3518], ["Ge", 0.2575, 0.0043, 0.3552], ["Si", 0.0018, 0.7503, 0.3552], ["Ge", 0.2526, 0.5012, 0.3531], ["Si", 0.5014, 0.2488, 0.3547], ["Ge", 0.755, 0.0033, 0.3555], ["Si", 0.5049, 0.7569, 0.3496], ["Ge", 0.7588, 0.5071, 0.3533], ["Si", 0.1236, 0.1264, 0.309], ["Si", 0.3764, 0.3736, 0.309], ["Si", 0.1236, 0.6264, 0.309], ["Si", 0.3764, 0.8736, 0.309], ["Si", 0.6236, 0.1264, 0.309], ["Si", 0.8764, 0.3736, 0.309], ["Si", 0.6236, 0.6264, 0.309], ["Si", 0.8764, 0.8736, 0.309], ["Si", 0.9986, 0.0014, 0.2658], ["Si", 0.2514, 0.2486, 0.2658], ["Si", 0.9986, 0.5014, 0.2658], ["Si", 0.2514, 0.7486, 0.2658], ["Si", 0.4986, 0.0014, 0.2658], ["Si", 0.7514, 0.2486, 0.2658], ["Si", 0.4986, 0.5014, 0.2658], ["Si", 0.7514, 0.7486, 0.2658], ["Ge", 0.1236, 0.3736, 0.2217], ["Si", 0.3764, 0.1264, 0.2217], ["Ge", 0.1236, 0.8736, 0.2217], ["Si", 0.3764, 0.6264, 0.2217], ["Ge", 0.6236, 0.3736, 0.2217], ["Si", 0.8764, 0.1264, 0.2217], ["Ge", 0.6236, 0.8736, 0.2217], ["Si", 0.8764, 0.6264, 0.2217], ["Si", 0.9986, 0.2486, 0.1765], ["Ge", 0.2514, 0.0014, 0.1765], ["Si", 0.9986, 0.7486, 0.1765], ["Ge", 0.2514, 0.5014, 0.1765], ["Si", 0.4986, 0.2486, 0.1765], ["Ge", 0.7514, 0.0014, 0.1765], ["Si", 0.4986, 0.7486, 0.1765], ["Ge", 0.7514, 0.5014, 0.1765], ["Si", 0.1236, 0.1264, 0.1324], ["Si", 0.3764, 0.3736, 0.1324], ["Si", 0.1236, 0.6264, 0.1324], ["Si", 0.3764, 0.8736, 0.1324], ["Si", 0.6236, 0.1264, 0.1324], ["Si", 0.8764, 0.3736, 0.1324], ["Si", 0.6236, 0.6264, 0.1324], ["Si", 0.8764, 0.8736, 0.1324], ["Si", 0.9972, 0.0077, 0.0902], ["Si", 0.2436, 0.2513, 0.0893], ["Si", 0.9954, 0.5014, 0.0863], ["Si", 0.2525, 0.747, 0.0885], ["Si", 0.4991, 0.9997, 0.0881], ["Si", 0.7497, 0.2518, 0.0883], ["Si", 0.4929, 0.5028, 0.0889], ["Si", 0.7495, 0.7479, 0.0886], ["Ge", 0.1123, 0.3665, 0.0411], ["Si", 0.3672, 0.1242, 0.047], ["Ge", 0.1142, 0.8688, 0.0491], ["Si", 0.3714, 0.6233, 0.041], ["Ge", 0.6083, 0.3667, 0.0458], ["Si", 0.8839, 0.139, 0.0438], ["Ge", 0.6215, 0.869, 0.0428], ["Si", 0.867, 0.6243, 0.0412], ["Si", 0.0191, 0.2287, 0.9886], ["Ge", 0.2298, 0.0036, 0.004], ["Si", 0.9722, 0.7774, 0.0029], ["Ge", 0.2514, 0.4789, 0.9966], ["Si", 0.4582, 0.2656, 0.002], ["Ge", 0.7713, 0.9947, 0.0046], ["Si", 0.5211, 0.721, 0.999], ["Ge", 0.7208, 0.499, 0.9984], ["O", 0.0244, 0.7669, 0.8682], ["Mg", 0.6181, 0.3515, 0.6027], ["Hf", 0.2081, 0.5224, 0.7265], ["Mg", 0.3353, 0.2719, 0.5487], ["Hf", 0.3094, 0.726, 0.552], ["O", 0.0012, 0.2002, 0.5499], ["O", 0.1599, 0.6365, 0.5745], ["Hf", 0.0466, 0.3485, 0.5971], ["O", 0.8812, 0.7033, 0.7136], ["Hf", 0.382, 0.0311, 0.7063], ["O", 0.752, 0.0669, 0.9542], ["O", 0.5965, 0.2672, 0.8889], ["Mg", 0.6228, 0.1576, 0.5328], ["Mg", 0.8748, 0.8756, 0.5194], ["O", 0.9319, 0.5558, 0.8969], ["O", 0.0521, 0.7222, 0.9651], ["O", 0.7701, 0.8141, 0.9028], ["O", 0.7854, 0.9336, 0.7364], ["Hf", 0.5545, 0.5385, 0.6974], ["O", 0.6005, 0.2408, 0.652], ["Hf", 0.3734, 0.8576, 0.9056], ["O", 0.1773, 0.4959, 0.9461], ["Mg", 0.6205, 0.7105, 0.9123], ["O", 0.3598, 0.6953, 0.6204], ["Hf", 0.6572, 0.217, 0.8302], ["O", 0.2643, 0.9623, 0.9498], ["O", 0.4374, 0.6166, 0.8153], ["O", 0.744, 0.4012, 0.9537], ["O", 0.4718, 0.7872, 0.9564], ["O", 0.5266, 0.8227, 0.876], ["Mg", 0.2984, 0.5171, 0.6138], ["Mg", 0.4843, 0.7267, 0.7651], ["Mg", 0.3132, 0.7518, 0.6768], ["O", 0.8134, 0.31, 0.8524], ["O", 0.008, 0.9688, 0.5839], ["O", 0.6327, 0.6198, 0.756], ["O", 0.6306, 0.6171, 0.4547], ["O", 0.9317, 0.4622, 0.5573], ["Hf", 0.2767, 0.6642, 0.8336], ["O", 0.0899, 0.5154, 0.4771], ["Hf", 0.6016, 0.0599, 0.6413], ["O", 0.2507, 0.4436, 0.6718], ["O", 0.5126, 0.3, 0.552], ["O", 0.3738, 0.375, 0.9836], ["Mg", 0.9929, 0.6106, 0.6738], ["O", 0.5966, 0.3614, 0.7965], ["O", 0.7734, 0.9982, 0.6397], ["Hf", 0.1201, 0.0466, 0.541], ["Mg", 0.3828, 0.3223, 0.6688], ["O", 0.4532, 0.9545, 0.6497], ["Mg", 0.8637, 0.9641, 0.9165], ["O", 0.0709, 0.1904, 0.7264], ["O", 0.0197, 0.0326, 0.8884], ["Mg", 0.0439, 0.5816, 0.5315], ["Mg", 0.8554, 0.8555, 0.6712], ["Hf", 0.6605, 0.2674, 0.7165], ["O", 0.766, 0.2436, 0.5803], ["O", 0.5672, 0.0872, 0.7098], ["O", 0.4559, 0.9103, 0.7625], ["O", 0.6643, 0.5168, 0.5738], ["O", 0.7306, 0.2466, 0.4903], ["Mg", 0.1585, 0.096, 0.9206], ["O", 0.3957, 0.0326, 0.8834], ["O", 0.9348, 0.718, 0.5426], ["Mg", 0.3903, 0.9775, 0.5843], ["O", 0.2521, 0.2445, 0.9093], ["O", 0.211, 0.8814, 0.5582], ["Hf", 0.1564, 0.2123, 0.7845], ["O", 0.4685, 0.8168, 0.5606], ["O", 0.7435, 0.8088, 0.4864], ["Hf", 0.8488, 0.6939, 0.8614], ["O", 0.484, 0.47, 0.6371], ["Mg", 0.0986, 0.9192, 0.8367], ["Mg", 0.5356, 0.4609, 0.5286], ["Mg", 0.6678, 0.9247, 0.8573], ["O", 0.5567, 0.0501, 0.5801], ["Hf", 0.9381, 0.1738, 0.8548], ["Hf", 0.8673, 0.0944, 0.5929], ["Mg", 0.6292, 0.999, 0.7606], ["O", 0.6949, 0.7515, 0.5757], ["O", 0.4512, 0.4725, 0.4736], ["O", 0.0726, 0.3044, 0.8362], ["Hf", 0.823, 0.63, 0.5835], ["O", 0.1492, 0.6802, 0.693], ["O", 0.1455, 0.1189, 0.4636], ["Mg", 0.139, 0.3732, 0.8951], ["O", 0.7296, 0.1626, 0.7679], ["Hf", 0.5407, 0.6559, 0.5998], ["Mg", 0.4194, 0.318, 0.7775], ["Mg", 0.6251, 0.8986, 0.5393], ["Mg", 0.8091, 0.5536, 0.743], ["O", 0.2466, 0.3744, 0.7694], ["Hf", 0.382, 0.0226, 0.8138], ["O", 0.2698, 0.7071, 0.9004], ["O", 0.5532, 0.0209, 0.4915], ["O", 0.6212, 0.6246, 0.9759], ["O", 0.9222, 0.7223, 0.6285], ["O", 0.8881, 0.8885, 0.9827], ["Mg", 0.0559, 0.79, 0.5879], ["O", 0.0092, 0.9624, 0.4913], ["O", 0.0257, 0.4723, 0.7335], ["O", 0.4882, 0.3612, 0.7189], ["O", 0.2708, 0.6846, 0.4868], ["O", 0.3024, 0.1594, 0.6715], ["O", 0.8914, 0.3795, 0.4595], ["Mg", 0.857, 0.315, 0.5296], ["O", 0.1601, 0.5305, 0.8587], ["O", 0.8919, 0.6165, 0.7996], ["Hf", 0.4205, 0.205, 0.8962], ["O", 0.9698, 0.1201, 0.7957], ["O", 0.9975, 0.2663, 0.9387], ["Mg", 0.6005, 0.5377, 0.8145], ["O", 0.7827, 0.0736, 0.8642], ["O", 0.2483, 0.9126, 0.6987], ["O", 0.4014, 0.6373, 0.717], ["O", 0.4136, 0.567, 0.5547], ["O", 0.218, 0.3766, 0.5821], ["O", 0.5086, 0.1941, 0.9602], ["O", 0.1158, 0.1137, 0.9837], ["O", 0.2705, 0.3094, 0.4883], ["O", 0.1814, 0.6321, 0.7814], ["Mg", 0.7904, 0.4435, 0.8943], ["O", 0.0206, 0.2028, 0.6351], ["Mg", 0.275, 0.4928, 0.4841], ["Hf", 0.0956, 0.6388, 0.911], ["O", 0.9824, 0.4537, 0.6437], ["O", 0.6293, 0.6566, 0.6557], ["Mg", 0.681, 0.2276, 0.9424], ["O", 0.4189, 0.2204, 0.8324], ["O", 0.2775, 0.1089, 0.5601], ["O", 0.7623, 0.8177, 0.8188], ["O", 0.6928, 0.5832, 0.8699], ["O", 0.5747, 0.0435, 0.8198], ["Mg", 0.1045, 0.8402, 0.7219], ["Hf", 0.9011, 0.0886, 0.736], ["O", 0.0282, 0.8687, 0.7789], ["O", 0.3817, 0.8779, 0.4582], ["O", 0.7183, 0.4398, 0.7068], ["O", 0.9936, 0.9688, 0.6938], ["Hf", 0.8708, 0.7956, 0.7692], ["O", 0.3362, 0.1353, 0.7612], ["O", 0.7815, 0.0075, 0.5461], ["Mg", 0.9819, 0.3295, 0.6911], ["Mg", 0.0518, 0.5088, 0.8044], ["Mg", 0.1254, 0.0984, 0.6731], ["O", 0.8366, 0.2198, 0.6986], ["O", 0.1988, 0.0704, 0.8225], ["O", 0.2889, 0.8546, 0.8371]]}, "definitions": "The barrier for holes is the channel's valence edge less the insulator's, and that for electrons is the insulator's conduction edge less the channel's. By our own rule, the glass's valence edge passes over one filled level for every 20 anions, which in oxides usually puts it 0.2 to 0.7 eV under the highest, and with nitrogen can put it further. Its conduction edge passes over up to as many empty levels that are spread over fewer than ten atoms.", "run_times": ["r²SCAN and HSE06 on the channel's crystal in our DFT code (8 atoms): 120 s on 16 vCPUs (Intel Xeon).", "melt, quench and vibrations of the glass with PET-MAD, 6 runs (113 atoms): 3,678 to 3,972 s each on 4 vCPUs (AMD EPYC).", "r²SCAN relaxation of the glass in our DFT code, 6 runs (113 atoms): 161 to 482 s each on 16 vCPUs (AMD EPYC, Intel Xeon).", "levels of the glass in our DFT code, once with HSE06 and twice with dielectric-dependent PBE0, 6 runs (113 atoms): 420 to 601 s each on 16 vCPUs (AMD EPYC).", "melt and quench of the insulator on the channel with PET-MAD, 10 runs (236 atoms): 1,107 to 2,541 s each on 16 vCPUs (AMD EPYC).", "r²SCAN relaxation of the stack in our DFT code, 10 runs (236 atoms): 178 to 485 s each on 16 vCPUs (AMD EPYC, Intel Xeon)."]}